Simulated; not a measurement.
{"formula": "Mg2GaSn2", "space_group": "Cmc2_1", "property": "Mössbauer parameters", "of": {"nucleus": "119Sn"}, "method": {"name": "r²SCAN", "program": "dft", "known_error": "In our tests its isomer shifts missed 27 measured ones by 0.12 mm/s on average, and its splittings were typically a quarter off, and too large for tin(II)."}, "notes": ["The parameters are for atoms at rest. Velocities are for the γ ray of 23.87 keV. The splitting has the sign of eQVzz, for the excited level's tabulated quadrupole moment Q of −132 mb (Stone, IAEA, INDC(NDS)-0833, 2021). A site's number counts its element's sites in the structure's order.", "The isomer shift is against CaSnO₃ or SnO₂, from the density at the nucleus by a straight line that is fitted to the measured shifts of 27 sites. How well it ranks similar crystals hasn't been tested.", "Spin–orbit coupling is left out, which can move the gradients at and beside Sn. In our tests it moved some heavy elements' by next to nothing, and Bi's in Bi₂Se₃ by over half.", "The remaining notes are on the crystal's structure and ground state.", "r²SCAN puts grey tin, the reference for Sn, about 0.1 eV per atom too far below white tin, the metal (against the real difference in Mehl et al., arXiv:2010.07168). So a metal's formation energy can be about 0.1 eV too high for each Sn atom, as our fit to measured intermetallics also finds, with a wide scatter. That changes its energy above the hull only where elemental Sn is a competing phase."], "values": {"sites": {"Sn1": {"isomer_shift_mm_per_s": 2.22, "quadrupole_splitting_mm_per_s": -0.8, "Vzz_1e21_V_per_m2": 9.43, "asymmetry": 0.34, "Vzz_axis": "towards a neighbouring Sn"}, "Sn2": {"isomer_shift_mm_per_s": 2.5, "quadrupole_splitting_mm_per_s": -0.29, "Vzz_1e21_V_per_m2": 3.23, "asymmetry": 0.69, "Vzz_axis": "at 62° to its shortest bond (to Sn)"}}, "mean_isomer_shift_mm_per_s": 2.36}, "structure": {"cell": {"a": 4.573, "b": 16.399, "c": 6.116}, "sites": [["Mg", "4a", 0, 0.0976, 0], ["Mg", "4a", 0, 0.2989, 0.2315], ["Ga", "4a", 0, 0.102, 0.5089], ["Sn", "4a", 0, 0.3181, 0.7402], ["Sn", "4a", 0, 0.4958, 0.2645]], "relaxed_in": "r²SCAN", "starting_structure": "a calculated one from the Alexandria database"}, "ground_state": {"method": "r²SCAN", "program": "dft", "energy_above_hull_meV_per_atom": 167, "magnetic_order": "none"}, "notes_on_the_results": {"notes": ["By Löwdin's projections, Sn1's valence shell holds 1.66 s and 3.44 p electrons, of which the p orbital along the axis of Vzz holds 0.98 electrons, and the two across it 1.23 each on average; Sn2's valence shell holds 1.60 s and 2.79 p electrons, of which the p orbital along the axis of Vzz holds 0.81 electrons, and the two across it 0.99 each on average. These counts move charge from anions to cations, so they compare only between sites with like neighbours, and to about 0.03 electron. In our tests such counts followed large changes of a gradient, but not always those of about 10%. In a few test crystals an s electron was worth about +3.6 mm/s of shift, and a p electron −0.4."]}, "run_times": {"this_property": ["r²SCAN single point with electric field gradients, 2 runs (10 atoms): 20 s (864 k-points) and 33 s (1,728 k-points) on 16 vCPUs (AMD EPYC).", "r²SCAN single point (10 atoms, 360 k-points): 62 s on 4 vCPUs (Intel Xeon).", "Together these used 18 vCPU-minutes."]}}